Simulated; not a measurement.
{"material": "amorphous ScTaO₄ on Si", "family": "amorphous insulators on silicon, germanium and other cubic channels", "design": {"channel": "Si", "host": "Sc", "guest": "Ta", "share": 0.5, "nitrogen": 0}, "what": "one periodic stack of amorphous ScTaO₄ and Si(001), with two interfaces", "formula": "Sc19Ta19O92Si88", "method": "A stack is periodic, with two abrupt interfaces on Si(001), and has no native oxide, interlayer, hydrogen or fixed charge. The insulator has just enough extra anions to take the electrons of the faces' cut bonds. The insulator was melted and quenched between the faces by the learned potential PET-MAD, with every mass set to 25 u, under restraints that keep the channel whole, its back bonds free of anions, the anions apart and the film unpolarised. Then r²SCAN relaxed it for up to about eight steps at one k-point, with the channel's inner planes held, and lined up the two sides by the potentials at their atoms. The insulator's edges are medians over 6 cells of the glass alone, which PET-MAD quenched and r²SCAN relaxed. They are from PBE0 with 1/ε∞ of exact exchange, in one snapshot of PET-MAD's zero-point and 300 K vibrations. The channel's edges are HSE06's at r²SCAN's lattice, with the valence edge raised as spin–orbit coupling raises r²SCAN's. The code is our DFT code, but for the channel's lattice and spin–orbit shift and the glass's ε∞, which are VASP's.", "check_against_measurements": {"summary": "This method failed its check, against internal photoemission from one group on 12 channels and photoemission from seven groups on silicon. Between channels, a change in the insulator's conduction edge over the channel's valence edge was 0.68 eV off (root mean square), where 0.5 was allowed and predicting no change gives 0.70. A change of insulator was 0.69 eV off for electrons, against 0.64, and 0.87 for holes, against 0.92. Without silica, both were about twice as far off as predicting no change. Against internal photoemission, the conduction edges of insulators other than silica lay 0.5 eV too low on silicon, on average, and 0.5 eV too high on germanium. Barriers for holes were 0.7 eV too high on average, and Al₂O₃'s and HfO₂'s on silicon 0.9 to 2.3 eV too high. Nine of the alloy channels weren't compared, SiGe among them. The channel's gap, which the barrier for electrons subtracts, is unchecked, as are the density, the permittivity and the bonds.", "properties": {}}, "caveats": ["The potential feels no long-range field, and it sets where the ions near the interface end up, and so the interface's dipole. Melting eight pairs again in r²SCAN moved their mean barriers by up to 0.7 eV, and the standard errors leave that out.", "A stack has a gap if r²SCAN gives it over 0.3 eV at its one k-point. The others are averaged in, and the mean is unsound if they are the majority.", "By our own rule, a cell is partly crystallised if its cations' strongest Bragg peak is over half a perfect crystal's. Glassy ones have 0.15 to 0.4 of it, and some lie between.", "The hybrid's gaps of these glasses can miss those of real films by about 2 eV either way. Silica's is 9.9 eV against a measured 8.9 (Afanas'ev and Stesmans, 2000)."], "against_photoemission": "This very pair wasn't compared. In the check's LaScO₃ on Si, the insulator's conduction edge over the channel's valence edge is 0.18 eV below one group's measured value, and the barrier for holes is within 0.1 eV of what follows from that group's gap of the insulator. In the check's Sc₂O₃ on Si, the insulator's conduction edge over the channel's valence edge is 0.33 eV below one group's measured value, and the barrier for holes is 0.51 eV above what follows from that group's gap of the insulator. In the check's Ta₂O₅ on Si, the barrier for holes is 0.53 eV above one group's measured value. This design may miss by another amount.", "this_stack": {"electron_barrier_ev": 0.068, "hole_barrier_ev": 4.557, "r2scan_gap_at_one_k_point_ev": 0.069}, "mean_of_all_stacks": {"electron_barrier_ev": 0.78, "hole_barrier_ev": 3.846, "percent_with_a_gap": 80.0}, "partly_crystallised": false, "strongest_bragg_peak_of_the_cations": 0.217, "mean_atom_of_the_channel_faces": {"bonds_to_insulator_anions": 2.062, "bonds_to_insulator_cations": 0.0, "bonds_along_the_face": 0.0, "share_with_under_four_bonds": 0.0}, "largest_force_left_ev_angstrom": 0.088, "quench_ps": 13.8, "structure_from_learned_potential": {"lattice_angstrom": [[10.88, 0.0, 0.0], [0.0, 10.88, 0.0], [0.0, 0.0, 34.178]], "sites_fractional": [["Si", 0.9867, 0.9693, 0.3984], ["Si", 0.2828, 0.2666, 0.3988], ["Si", 0.0399, 0.5055, 0.4029], ["Si", 0.2284, 0.7267, 0.3988], ["Si", 0.5272, 0.0239, 0.3988], ["Si", 0.7471, 0.214, 0.4018], ["Si", 0.4718, 0.487, 0.4011], ["Si", 0.7652, 0.7815, 0.4021], ["Si", 0.1358, 0.3727, 0.3577], ["Si", 0.3854, 0.1271, 0.3578], ["Si", 0.1238, 0.8654, 0.3573], ["Si", 0.3718, 0.622, 0.3574], ["Si", 0.6317, 0.3745, 0.3655], ["Si", 0.8795, 0.1152, 0.3574], ["Si", 0.6304, 0.8793, 0.3576], ["Si", 0.8772, 0.6199, 0.3663], ["Si", 0.0019, 0.2497, 0.3193], ["Si", 0.2512, 0.9998, 0.3198], ["Si", 0.994, 0.7424, 0.3197], ["Si", 0.2507, 0.5, 0.3167], ["Si", 0.5081, 0.2566, 0.3196], ["Si", 0.7514, 0.0004, 0.3167], ["Si", 0.5006, 0.7511, 0.3194], ["Si", 0.7517, 0.5003, 0.3227], ["Si", 0.125, 0.125, 0.2785], ["Si", 0.375, 0.375, 0.2785], ["Si", 0.125, 0.625, 0.2785], ["Si", 0.375, 0.875, 0.2785], ["Si", 0.625, 0.125, 0.2785], ["Si", 0.875, 0.375, 0.2785], ["Si", 0.625, 0.625, 0.2785], ["Si", 0.875, 0.875, 0.2785], ["Si", 0.0, 0.0, 0.2387], ["Si", 0.25, 0.25, 0.2387], ["Si", 0.0, 0.5, 0.2387], ["Si", 0.25, 0.75, 0.2387], ["Si", 0.5, 0.0, 0.2387], ["Si", 0.75, 0.25, 0.2387], ["Si", 0.5, 0.5, 0.2387], ["Si", 0.75, 0.75, 0.2387], ["Si", 0.125, 0.375, 0.1989], ["Si", 0.375, 0.125, 0.1989], ["Si", 0.125, 0.875, 0.1989], ["Si", 0.375, 0.625, 0.1989], ["Si", 0.625, 0.375, 0.1989], ["Si", 0.875, 0.125, 0.1989], ["Si", 0.625, 0.875, 0.1989], ["Si", 0.875, 0.625, 0.1989], ["Si", 0.0, 0.25, 0.1592], ["Si", 0.25, 0.0, 0.1592], ["Si", 0.0, 0.75, 0.1592], ["Si", 0.25, 0.5, 0.1592], ["Si", 0.5, 0.25, 0.1592], ["Si", 0.75, 0.0, 0.1592], ["Si", 0.5, 0.75, 0.1592], ["Si", 0.75, 0.5, 0.1592], ["Si", 0.125, 0.125, 0.1194], ["Si", 0.375, 0.375, 0.1194], ["Si", 0.125, 0.625, 0.1194], ["Si", 0.375, 0.875, 0.1194], ["Si", 0.625, 0.125, 0.1194], ["Si", 0.875, 0.375, 0.1194], ["Si", 0.625, 0.625, 0.1194], ["Si", 0.875, 0.875, 0.1194], ["Si", 0.9935, 0.0012, 0.0788], ["Si", 0.2469, 0.2582, 0.0796], ["Si", 0.9998, 0.4997, 0.0797], ["Si", 0.2511, 0.7506, 0.0797], ["Si", 0.4904, 0.0075, 0.0808], ["Si", 0.7463, 0.2542, 0.0791], ["Si", 0.4919, 0.5041, 0.0796], ["Si", 0.7466, 0.7563, 0.0795], ["Si", 0.1284, 0.3847, 0.0383], ["Si", 0.3711, 0.136, 0.04], ["Si", 0.1247, 0.8763, 0.0406], ["Si", 0.3612, 0.6186, 0.0389], ["Si", 0.6162, 0.3786, 0.0403], ["Si", 0.8635, 0.125, 0.0384], ["Si", 0.6102, 0.8822, 0.0421], ["Si", 0.872, 0.6238, 0.0416], ["Si", 0.0115, 0.2378, 0.0038], ["Si", 0.2197, 0.0334, 0.004], ["Si", 0.0171, 0.7284, 0.0041], ["Si", 0.2083, 0.5159, 0.9839], ["Si", 0.5078, 0.2449, 0.998], ["Si", 0.7024, 0.0278, 0.0009], ["Si", 0.5066, 0.7351, 0.0036], ["Si", 0.718, 0.5284, 0.0035], ["O", 0.0312, 0.1838, 0.503], ["Sc", 0.1492, 0.9843, 0.6914], ["Ta", 0.8828, 0.5251, 0.6578], ["O", 0.6709, 0.3397, 0.8921], ["O", 0.5178, 0.0981, 0.8228], ["O", 0.5097, 0.837, 0.6835], ["O", 0.4541, 0.9665, 0.4365], ["O", 0.4617, 0.7832, 0.9612], ["O", 0.1325, 0.6207, 0.4146], ["O", 0.9466, 0.7935, 0.9664], ["O", 0.4756, 0.1844, 0.6811], ["O", 0.8903, 0.9043, 0.8913], ["O", 0.3254, 0.5559, 0.8778], ["O", 0.7109, 0.7204, 0.7654], ["O", 0.7547, 0.6865, 0.9117], ["O", 0.3373, 0.4125, 0.7072], ["O", 0.6103, 0.1379, 0.9862], ["O", 0.6732, 0.7643, 0.4385], ["Sc", 0.3422, 0.382, 0.9189], ["O", 0.8412, 0.2307, 0.4376], ["Sc", 0.794, 0.2892, 0.6117], ["O", 0.8718, 0.2913, 0.5606], ["O", 0.0354, 0.5861, 0.6527], ["O", 0.9702, 0.2183, 0.8894], ["Ta", 0.1924, 0.2157, 0.6225], ["O", 0.4918, 0.5787, 0.4374], ["Sc", 0.023, 0.2287, 0.447], ["Ta", 0.411, 0.8929, 0.5383], ["Sc", 0.8185, 0.2963, 0.8546], ["O", 0.8454, 0.4794, 0.7925], ["O", 0.0658, 0.025, 0.435], ["O", 0.855, 0.1073, 0.6153], ["O", 0.5306, 0.6793, 0.6228], ["Ta", 0.9554, 0.1489, 0.5486], ["Sc", 0.3534, 0.0926, 0.7796], ["O", 0.1195, 0.4922, 0.7232], ["O", 0.2588, 0.2039, 0.9132], ["Ta", 0.7, 0.5703, 0.7929], ["O", 0.7433, 0.1246, 0.8711], ["O", 0.9046, 0.3486, 0.6556], ["O", 0.4185, 0.2801, 0.7702], ["Ta", 0.5752, 0.1801, 0.8703], ["O", 0.108, 0.6286, 0.9831], ["O", 0.8608, 0.495, 0.7141], ["O", 0.7589, 0.4851, 0.6142], ["Sc", 0.5161, 0.3741, 0.7188], ["O", 0.1337, 0.4133, 0.8731], ["O", 0.2888, 0.0206, 0.731], ["Ta", 0.8201, 0.8289, 0.9323], ["O", 0.4701, 0.0716, 0.8999], ["O", 0.8421, 0.0235, 0.5417], ["O", 0.3239, 0.4809, 0.8028], ["O", 0.1602, 0.4144, 0.9487], ["Sc", 0.4942, 0.7566, 0.4489], ["O", 0.4775, 0.4265, 0.6215], ["Sc", 0.6596, 0.7445, 0.7039], ["O", 0.4474, 0.3106, 0.8677], ["O", 0.7486, 0.4821, 0.959], ["Ta", 0.6909, 0.5116, 0.9072], ["O", 0.6452, 0.3476, 0.667], ["Ta", 0.1768, 0.8777, 0.8441], ["Ta", 0.018, 0.3603, 0.9149], ["Sc", 0.4818, 0.3819, 0.8144], ["O", 0.1838, 0.2047, 0.7793], ["O", 0.1375, 0.0152, 0.8807], ["O", 0.6544, 0.2765, 0.8195], ["Ta", 0.6413, 0.1309, 0.779], ["O", 0.6294, 0.1902, 0.6016], ["O", 0.7201, 0.9126, 0.6282], ["Ta", 0.3923, 0.7854, 0.6402], ["O", 0.2879, 0.8026, 0.4356], ["O", 0.734, 0.9502, 0.9601], ["O", 0.3515, 0.8243, 0.5868], ["O", 0.562, 0.5576, 0.695], ["Sc", 0.4362, 0.0074, 0.698], ["O", 0.0251, 0.4116, 0.4389], ["Sc", 0.2624, 0.9966, 0.4498], ["O", 0.3258, 0.5536, 0.9559], ["Ta", 0.8442, 0.9863, 0.6588], ["O", 0.7938, 0.8721, 0.7072], ["O", 0.9618, 0.2816, 0.7418], ["O", 0.5414, 0.9853, 0.5555], ["O", 0.2865, 0.9515, 0.8122], ["O", 0.6661, 0.2604, 0.7426], ["O", 0.1805, 0.3809, 0.6287], ["Sc", 0.2066, 0.5083, 0.6707], ["O", 0.6281, 0.6468, 0.9965], ["Sc", 0.3887, 0.6852, 0.9194], ["O", 0.3777, 0.3743, 0.4137], ["O", 0.1508, 0.7008, 0.8387], ["Sc", 0.81, 0.2892, 0.7054], ["O", 0.2783, 0.9896, 0.9616], ["O", 0.0904, 0.4719, 0.7964], ["O", 0.5346, 0.5581, 0.9156], ["Sc", 0.7061, 0.0173, 0.5806], ["O", 0.9551, 0.3014, 0.9642], ["O", 0.931, 0.1816, 0.8169], ["Ta", 0.6053, 0.5376, 0.642], ["O", 0.1531, 0.1536, 0.6707], ["O", 0.3058, 0.9306, 0.6593], ["Sc", 0.8767, 0.8747, 0.7581], ["Sc", 0.9506, 0.0505, 0.8621], ["O", 0.1107, 0.1297, 0.9913], ["O", 0.8865, 0.4468, 0.8922], ["Ta", 0.508, 0.2582, 0.6326], ["Ta", 0.0209, 0.1553, 0.771], ["O", 0.9693, 0.7002, 0.761], ["O", 0.7541, 0.6491, 0.6637], ["O", 0.7704, 0.0215, 0.7809], ["O", 0.6326, 0.1212, 0.414], ["O", 0.8787, 0.8757, 0.4142], ["O", 0.6647, 0.5613, 0.8455], ["O", 0.2948, 0.6653, 0.6591], ["O", 0.8074, 0.1165, 0.6925], ["O", 0.2291, 0.1906, 0.4365], ["O", 0.0042, 0.9261, 0.6614], ["O", 0.3599, 0.1906, 0.6103], ["Ta", 0.2031, 0.5344, 0.8402], ["Ta", 0.2973, 0.0416, 0.9102], ["O", 0.5214, 0.0419, 0.7508], ["O", 0.447, 0.3087, 0.9602], ["O", 0.015, 0.005, 0.7425], ["O", 0.0229, 0.9308, 0.8212], ["O", 0.0949, 0.1415, 0.5845], ["O", 0.474, 0.7736, 0.5072], ["Ta", 0.9837, 0.534, 0.756], ["Sc", 0.2452, 0.3823, 0.7571], ["O", 0.5724, 0.483, 0.7707], ["O", 0.2979, 0.9778, 0.5073], ["O", 0.2964, 0.8508, 0.8892]]}, "structure_after_r2scan": {"lattice_angstrom": [[10.88, 0.0, 0.0], [0.0, 10.88, 0.0], [0.0, 0.0, 34.178]], "sites_fractional": [["Si", 0.9848, 0.9679, 0.3969], ["Si", 0.2812, 0.2655, 0.3968], ["Si", 0.0377, 0.5055, 0.4002], ["Si", 0.2258, 0.7262, 0.3967], ["Si", 0.5253, 0.0236, 0.3967], ["Si", 0.745, 0.2126, 0.3998], ["Si", 0.4696, 0.4857, 0.3992], ["Si", 0.7632, 0.781, 0.3997], ["Si", 0.1343, 0.3717, 0.3565], ["Si", 0.3839, 0.1267, 0.3563], ["Si", 0.1224, 0.8656, 0.3559], ["Si", 0.3711, 0.6219, 0.3563], ["Si", 0.6311, 0.3745, 0.3652], ["Si", 0.8787, 0.1151, 0.3565], ["Si", 0.6287, 0.8789, 0.3562], ["Si", 0.875, 0.619, 0.3656], ["Si", 0.001, 0.2489, 0.3186], ["Si", 0.2504, 0.9993, 0.319], ["Si", 0.9923, 0.741, 0.3192], ["Si", 0.2501, 0.4993, 0.3161], ["Si", 0.5083, 0.257, 0.3192], ["Si", 0.7509, 0.9999, 0.3161], ["Si", 0.4998, 0.7503, 0.3186], ["Si", 0.7507, 0.4995, 0.3219], ["Si", 0.125, 0.125, 0.2785], ["Si", 0.375, 0.375, 0.2785], ["Si", 0.125, 0.625, 0.2785], ["Si", 0.375, 0.875, 0.2785], ["Si", 0.625, 0.125, 0.2785], ["Si", 0.875, 0.375, 0.2785], ["Si", 0.625, 0.625, 0.2785], ["Si", 0.875, 0.875, 0.2785], ["Si", 0.0, 0.0, 0.2387], ["Si", 0.25, 0.25, 0.2387], ["Si", 0.0, 0.5, 0.2387], ["Si", 0.25, 0.75, 0.2387], ["Si", 0.5, 0.0, 0.2387], ["Si", 0.75, 0.25, 0.2387], ["Si", 0.5, 0.5, 0.2387], ["Si", 0.75, 0.75, 0.2387], ["Si", 0.125, 0.375, 0.1989], ["Si", 0.375, 0.125, 0.1989], ["Si", 0.125, 0.875, 0.1989], ["Si", 0.375, 0.625, 0.1989], ["Si", 0.625, 0.375, 0.1989], ["Si", 0.875, 0.125, 0.1989], ["Si", 0.625, 0.875, 0.1989], ["Si", 0.875, 0.625, 0.1989], ["Si", 0.0, 0.25, 0.1592], ["Si", 0.25, 0.0, 0.1592], ["Si", 0.0, 0.75, 0.1592], ["Si", 0.25, 0.5, 0.1592], ["Si", 0.5, 0.25, 0.1592], ["Si", 0.75, 0.0, 0.1592], ["Si", 0.5, 0.75, 0.1592], ["Si", 0.75, 0.5, 0.1592], ["Si", 0.125, 0.125, 0.1194], ["Si", 0.375, 0.375, 0.1194], ["Si", 0.125, 0.625, 0.1194], ["Si", 0.375, 0.875, 0.1194], ["Si", 0.625, 0.125, 0.1194], ["Si", 0.875, 0.375, 0.1194], ["Si", 0.625, 0.625, 0.1194], ["Si", 0.875, 0.875, 0.1194], ["Si", 0.9951, 0.9989, 0.0787], ["Si", 0.2493, 0.2558, 0.0797], ["Si", 0.0019, 0.4978, 0.0793], ["Si", 0.2522, 0.7491, 0.0794], ["Si", 0.4942, 0.0039, 0.0803], ["Si", 0.7489, 0.2509, 0.0792], ["Si", 0.4931, 0.502, 0.0791], ["Si", 0.7497, 0.7535, 0.0791], ["Si", 0.1306, 0.3801, 0.0379], ["Si", 0.3733, 0.1325, 0.0399], ["Si", 0.1247, 0.8729, 0.0397], ["Si", 0.3624, 0.618, 0.0375], ["Si", 0.6185, 0.3735, 0.0404], ["Si", 0.8652, 0.1207, 0.0379], ["Si", 0.6152, 0.878, 0.0411], ["Si", 0.875, 0.622, 0.0399], ["Si", 0.0144, 0.2337, 0.0049], ["Si", 0.22, 0.0318, 0.0044], ["Si", 0.0248, 0.7214, 0.0021], ["Si", 0.2244, 0.5146, 0.9881], ["Si", 0.5147, 0.236, 0.9983], ["Si", 0.7092, 0.0209, 0.9999], ["Si", 0.5105, 0.7324, 0.0033], ["Si", 0.7184, 0.5239, 0.0037], ["O", 0.0347, 0.1914, 0.5014], ["Sc", 0.1581, 0.9735, 0.6902], ["Ta", 0.895, 0.5094, 0.6562], ["O", 0.6776, 0.3344, 0.8904], ["O", 0.5334, 0.0875, 0.8223], ["O", 0.5216, 0.8286, 0.6806], ["O", 0.4506, 0.9651, 0.434], ["O", 0.4646, 0.7794, 0.9604], ["O", 0.1301, 0.6203, 0.4123], ["O", 0.961, 0.7839, 0.9621], ["O", 0.4818, 0.175, 0.6808], ["O", 0.9024, 0.8945, 0.8876], ["O", 0.3333, 0.5571, 0.8752], ["O", 0.7206, 0.7148, 0.7613], ["O", 0.7601, 0.6812, 0.9112], ["O", 0.3484, 0.4056, 0.7075], ["O", 0.6149, 0.1287, 0.9845], ["O", 0.6688, 0.7631, 0.4356], ["Sc", 0.3521, 0.3758, 0.9205], ["O", 0.84, 0.229, 0.4356], ["Sc", 0.8066, 0.2665, 0.6131], ["O", 0.8782, 0.2852, 0.5613], ["O", 0.0464, 0.5713, 0.6498], ["O", 0.9856, 0.2166, 0.8917], ["Ta", 0.2066, 0.2035, 0.6195], ["O", 0.488, 0.5782, 0.4355], ["Sc", 0.0215, 0.229, 0.4447], ["Ta", 0.4143, 0.8916, 0.5357], ["Sc", 0.8291, 0.289, 0.8566], ["O", 0.8565, 0.4822, 0.7888], ["O", 0.0644, 0.0225, 0.4336], ["O", 0.8771, 0.0897, 0.6072], ["O", 0.5411, 0.6659, 0.6218], ["Ta", 0.9627, 0.1459, 0.5467], ["Sc", 0.3661, 0.0848, 0.7788], ["O", 0.1241, 0.468, 0.7199], ["O", 0.2705, 0.1978, 0.9112], ["Ta", 0.7085, 0.5668, 0.7913], ["O", 0.7538, 0.1195, 0.8723], ["O", 0.9197, 0.3329, 0.6548], ["O", 0.4283, 0.2709, 0.7697], ["Ta", 0.5845, 0.1725, 0.8704], ["O", 0.1167, 0.6215, 0.9813], ["O", 0.8718, 0.4751, 0.7123], ["O", 0.7695, 0.467, 0.6137], ["Sc", 0.526, 0.3645, 0.7189], ["O", 0.1283, 0.4237, 0.8714], ["O", 0.2996, 0.0121, 0.7302], ["Ta", 0.8317, 0.8241, 0.9301], ["O", 0.4817, 0.0638, 0.8995], ["O", 0.8479, 0.0254, 0.5341], ["O", 0.3294, 0.467, 0.8027], ["O", 0.1726, 0.4046, 0.9478], ["Sc", 0.4901, 0.7559, 0.446], ["O", 0.4886, 0.4128, 0.6194], ["Sc", 0.6667, 0.7306, 0.7006], ["O", 0.4565, 0.3011, 0.8662], ["O", 0.7492, 0.4732, 0.959], ["Ta", 0.7003, 0.5063, 0.9075], ["O", 0.6509, 0.3385, 0.6664], ["Ta", 0.1953, 0.8759, 0.8439], ["Ta", 0.0259, 0.3603, 0.9179], ["Sc", 0.4904, 0.3763, 0.8142], ["O", 0.1904, 0.189, 0.7788], ["O", 0.1502, 0.0068, 0.8824], ["O", 0.6659, 0.267, 0.8182], ["Ta", 0.6558, 0.122, 0.7789], ["O", 0.6413, 0.1727, 0.6019], ["O", 0.737, 0.899, 0.6193], ["Ta", 0.402, 0.7739, 0.6382], ["O", 0.2844, 0.8023, 0.4336], ["O", 0.7482, 0.945, 0.9588], ["O", 0.3659, 0.821, 0.5857], ["O", 0.5739, 0.5482, 0.6936], ["Sc", 0.4466, 0.997, 0.6975], ["O", 0.0227, 0.4107, 0.4361], ["Sc", 0.2602, 0.9946, 0.4478], ["O", 0.3354, 0.5431, 0.9547], ["Ta", 0.853, 0.9741, 0.6521], ["O", 0.7973, 0.8668, 0.7003], ["O", 0.9643, 0.2357, 0.7428], ["O", 0.5503, 0.9834, 0.5486], ["O", 0.3073, 0.9391, 0.8107], ["O", 0.6771, 0.247, 0.7411], ["O", 0.199, 0.3687, 0.6266], ["Sc", 0.2193, 0.4936, 0.6691], ["O", 0.6259, 0.6378, 0.9939], ["Sc", 0.4, 0.6744, 0.9199], ["O", 0.3753, 0.3734, 0.4118], ["O", 0.1579, 0.7038, 0.8356], ["Sc", 0.8272, 0.2727, 0.7057], ["O", 0.2834, 0.9854, 0.9623], ["O", 0.1022, 0.4745, 0.793], ["O", 0.541, 0.5484, 0.9135], ["Sc", 0.7148, 0.0082, 0.5727], ["O", 0.9573, 0.3039, 0.9656], ["O", 0.9387, 0.178, 0.8195], ["Ta", 0.6166, 0.5223, 0.6404], ["O", 0.1664, 0.1392, 0.6673], ["O", 0.3152, 0.917, 0.6595], ["Sc", 0.8805, 0.8639, 0.7506], ["Sc", 0.9671, 0.0504, 0.865], ["O", 0.1127, 0.1274, 0.9888], ["O", 0.8904, 0.4422, 0.8933], ["Ta", 0.5191, 0.2451, 0.6321], ["Ta", 0.0314, 0.12, 0.776], ["O", 0.9846, 0.6969, 0.7521], ["O", 0.7673, 0.635, 0.6619], ["O", 0.7893, 0.015, 0.7767], ["O", 0.6304, 0.1203, 0.4122], ["O", 0.8761, 0.8749, 0.4122], ["O", 0.6754, 0.5559, 0.8437], ["O", 0.3038, 0.6525, 0.6563], ["O", 0.802, 0.1143, 0.6795], ["O", 0.2268, 0.1885, 0.4341], ["O", 0.0139, 0.9196, 0.6575], ["O", 0.3742, 0.1748, 0.6084], ["Ta", 0.209, 0.5337, 0.8394], ["Ta", 0.3081, 0.0358, 0.9116], ["O", 0.5346, 0.0346, 0.75], ["O", 0.4573, 0.2991, 0.9594], ["O", 0.0256, 0.9827, 0.7393], ["O", 0.0513, 0.963, 0.8177], ["O", 0.111, 0.1371, 0.5799], ["O", 0.4702, 0.7703, 0.5047], ["Ta", 0.9943, 0.5297, 0.7527], ["Sc", 0.2506, 0.3698, 0.7571], ["O", 0.5825, 0.4747, 0.7698], ["O", 0.2986, 0.9746, 0.5059], ["O", 0.3111, 0.8488, 0.8869]]}, "definitions": "The barrier for holes is the channel's valence edge less the insulator's, and that for electrons is the insulator's conduction edge less the channel's. By our own rule, the glass's valence edge passes over one filled level for every 20 anions, which in oxides usually puts it 0.2 to 0.7 eV under the highest, and with nitrogen can put it further. Its conduction edge passes over up to as many empty levels that are spread over fewer than ten atoms.", "run_times": ["r²SCAN and HSE06 on the channel's crystal in our DFT code (8 atoms): 26 s on 16 vCPUs (Intel Xeon).", "melt, quench and vibrations of the glass with PET-MAD, 6 runs (102 atoms): 1,487 to 1,581 s each on 4 vCPUs (AMD EPYC).", "r²SCAN relaxation of the glass in our DFT code, 6 runs (102 atoms): 207 to 460 s each on 16 vCPUs (AMD EPYC).", "levels of the glass in our DFT code, once with HSE06 and twice with dielectric-dependent PBE0, 6 runs (102 atoms): 228 to 411 s each on 16 vCPUs (AMD EPYC).", "melt and quench of the insulator on the channel with PET-MAD, 10 runs (218 atoms): 449 to 1,263 s each on 16 vCPUs (AMD EPYC, Intel Xeon).", "r²SCAN relaxation of the stack in our DFT code, 10 runs (218 atoms): 136 to 573 s each on 16 vCPUs (AMD EPYC, Intel Xeon)."]}